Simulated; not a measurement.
{"formula": "LiZnPO4", "space_group": "R3", "property": "band gap", "method": {"name": "HSE06, without phonons or spin–orbit coupling, but for the values that name the coupling", "program": "dft"}, "values": {"band_gap_eV": 6.26, "gap_type": "direct", "valence_top_at": "Γ", "conduction_bottom_at": "Γ", "least_direct_gap_eV": 6.26, "band_gap_with_spin_orbit_eV": 6.26}, "structure": {"cell": {"a": 13.653, "c": 9.088}, "sites": [["Li", "9b", 0.0131, 0.2062, 0], ["Li", "9b", 0.1412, 0.6874, 0.1639], ["Zn", "9b", 0.0194, 0.2131, 0.3324], ["Zn", "9b", 0.1393, 0.6814, 0.4968], ["P", "9b", 0.0124, 0.2103, 0.6667], ["P", "9b", 0.1365, 0.6799, 0.8316], ["O", "9b", 0.006, 0.3197, 0.6659], ["O", "9b", 0.0186, 0.6688, 0.834], ["O", "9b", 0.0716, 0.2035, 0.8069], ["O", "9b", 0.0765, 0.2061, 0.5285], ["O", "9b", 0.1066, 0.214, 0.1644], ["O", "9b", 0.2012, 0.741, 0.6908], ["O", "9b", 0.2043, 0.7445, 0.9692], ["O", "9b", 0.2183, 0.1097, 0.6646]], "relaxed_in": "r²SCAN", "starting_structure": "a measured one from the Crystallography Open Database"}, "ground_state": {"method": "r²SCAN", "program": "dft", "energy_above_hull_meV_per_atom": 0, "band_gap_eV": 4.92, "magnetic_order": "none"}, "notes_on_the_results": {"notes": ["Spin–orbit coupling doesn't change the gap in r²SCAN on this structure, and so is taken not to change HSE06's."], "on_the_method": {"known_error": "In our tests on 19 crystals other than halides to which it gave over 6 eV, HSE06 missed the measured gap, mostly an edge of absorption, by 0.65 eV on average, and was usually too narrow."}}, "run_times": {"this_property": ["HSE06 single point with band energies (42 atoms, 3×3×3 k-mesh, bands at 3 k-points): 73 s on 16 vCPUs (AMD EPYC).", "r²SCAN+SOC single point with band energies (42 atoms, 3×3×3 k-mesh, with a search for the band edges over many further k-points): 1.7 min on 16 vCPUs (AMD EPYC).", "Together these used 47 vCPU-minutes.", "Of these, the runs added for a study of the band edges with spin–orbit coupling (methods run: r²SCAN+SOC) used 27 vCPU-minutes.", "A calculation may also rest on runs that weren't added for it."]}}